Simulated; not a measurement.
{"formula": "PtAg2Zn5", "space_group": "I4/mmm", "property": "orbital make-up of the electronic states", "method": {"name": "r²SCAN, with Löwdin's projections of the states", "program": "our DFT code", "known_error": "In our tests on 61 crystals, our DFT code and VASP agreed within 0.05 eV on a centre and 1 point on a share nine times in ten, but another choice of orbitals often changes a share by 10 to 60% of itself, and typically moves a centre by 0.1 eV, or by 0.3 for an early metal's d and 0.7 for a metal's p."}, "notes": ["Our DFT code projects the states on free atoms' orbitals, made orthogonal by Löwdin's method, and our own script averages over energy, so counts and shares are approximate.", "A shell's centre is the mean energy of the middle 80% of its filled states, over all its element's atoms, and its marks are the means around their 10% and 90% points. Its count includes its share of the bonds, so a formally empty shell has one too.", "In our tests against measurement (in arXiv:1505.05245 and arXiv:2007.11150), r²SCAN put the d states of Zn and Cd 1.6 to 3.2 eV too high.", "Energies are from the Fermi level, and states are counted down to −12 eV, or −17 for Zn 3d. A shell may have gaps between its marks, so its centre is a mean and needn't be a level. Weight in a distant band can pull a mark far out, and the centre too.", "Densities of states are of both spins, and are converged to about 5%, except beside narrow peaks and in dips. Those at the Fermi level are averaged over about 0.1 eV, so beside a steep edge they take in its tail.", "These states are calculated without spin–orbit coupling, which would split Pt 5d."], "caution": "Some of these results are doubtful; see the notes after them.", "values": {"filled_shells": {"Pt 5d": {"electrons_per_atom": 9.4, "centre_eV": -3.73, "lower_mark_eV": -6.2, "upper_mark_eV": -2.1}, "Ag 4d": {"electrons_per_atom": 9.9, "centre_eV": -5.45, "lower_mark_eV": -6.9, "upper_mark_eV": -4.3}, "Zn 3d": {"electrons_per_atom": 10.0, "centre_eV": -7.86, "lower_mark_eV": -8.4, "upper_mark_eV": -7.1}}, "states_at_the_fermi_level_per_eV_per_atom": 0.25, "mean_states_per_eV_per_atom_in_ranges_from_the_fermi_level": {"−1.5 to 0 eV": 0.27, "−0.3 to 0 eV": 0.28, "0 to 0.3 eV": 0.24, "0 to 1.5 eV": 0.21}, "shares_at_the_fermi_level_percent": {"Pt 5d": 10, "Ag 4d": 3, "Zn 3d": 1, "the rest": 85}, "states_at_the_fermi_level_per_eV_per_atom_of_its_element": {"Pt 5d": 0.2, "Ag 4d": 0.035, "Zn 3d": 0.006}}, "structure": {"cell": {"a": 4.007, "c": 14.705}, "sites": [["Pt", "2a", 0, 0, 0], ["Ag", "4e", 0, 0, 0.2494], ["Zn", "2b", 0, 0, 0.5], ["Zn", "8g", 0, 0.5, 0.119]], "relaxed_in": "r²SCAN", "starting_structure": "a calculated one from the Alexandria database"}, "ground_state": {"method": "r²SCAN", "program": "our DFT code", "energy_above_hull_meV_per_atom": 31, "magnetic_order": "none"}, "notes_on_the_results": {"notes": ["Within 1.5 eV of the Fermi level the density of states, per eV and atom and averaged over about 0.1 eV, is highest (0.32) at the lower end of that range. Within 1.5 eV of the Fermi level it is lowest (0.18) at +1.35 eV.", "The rest of the states lies in shells that aren't named, such as most elements' outer s, or in no orbital, as between the atoms. At the Fermi level it is so large that the named shells are a poor description. Most metals' empty p shells aren't projected on, so their neighbours' counts and shares take in part of that weight."]}, "run_times": {"this_property": ["Our DFT code, r²SCAN single point with density of states (8 atoms, 9×9×9 k-mesh, 17×17×17 k-mesh for the density of states): 22 s on 16 vCPUs (AMD EPYC)."]}}